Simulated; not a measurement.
{"formula": "TmNi4In", "space_group": "F-43m", "property": "surface energy and work function", "of": {"face": "(1 1 0)", "termination": "half a plane of Ni, with TmNi2In at 1.23 Å beneath it as cut"}, "method": {"name": "r²SCAN on a slab", "program": "our DFT code", "known_error": "In our r²SCAN tests, work functions were 0.2 eV too low on average and up to 0.7 (37 faces of 16 crystals), and five elements' mean surface energies within 21% of measurement; compounds' are untested."}, "notes": ["The slab has no spin, so any moment that Ni would take up at the face is left out.", "The surface stress is rough: in our test on one face of a metal, it went from 0.8 to 1.9 N/m with the mesh and the thickness.", "The cut leaves half of one plane on each side, and a face that ends in a whole plane can have very different values.", "The cut breaks 23.5 Ni–In (2.87 Å), 17.6 Ni–Ni (2.43 Å), 17.6 Tm–Ni (2.88 Å) and 5.9 Tm–In (3.00 Å) bonds per nm², for the two new faces together.", "The slab is bare and stoichiometric. A learned potential (PET-OMat) chose its cut and starting positions, from which r²SCAN relaxed it. A reconstruction may have been missed, and no other thickness was tried.", "The remaining notes are on the crystal's structure and ground state.", "Tm is calculated as trivalent, with its 4f electrons held in the core, so their moment and levels are left out. Its PAW file is pslibrary's, regenerated with an added f projector that was set by agreement with VASP."], "structure": {"cell": {"a": 6.934}, "sites": [["Tm", "4a", 0, 0, 0], ["Ni", "16e", 0.6241, 0.6241, 0.6241], ["In", "4c", 0.25, 0.25, 0.25]], "relaxed_in": "r²SCAN", "starting_structure": "a measured one from the Crystallography Open Database", "slab": {"atoms": 30, "thickness_A": 12.3, "surface_cell": {"a": 4.9, "b": 6.93, "gamma": 90.0}}}, "values": {"surface_energy_J_per_m2": 1.84, "work_function_eV": 4.08, "tensile_surface_stress_averaged_over_directions_N_per_m": 1.9, "outer_atoms_move_out_from_slab_middle_A": {"Ni": -0.3}}, "ground_state": {"method": "r²SCAN", "program": "our DFT code", "energy_above_hull_meV_per_atom": 0, "magnetic_order_without_4f_moments": "none"}, "notes_on_the_results": {"notes": ["Another cut of this face gives 1.86 J/m², as the mean of its two sides."]}, "run_times": {"this_property": ["The learned potential PET-OMat, first guess at the structure, which DFT may not use (6 atoms): 8 s on 4 vCPUs (Intel Xeon).", "The learned potential PET-OMat, screening and relaxations of candidate slabs, 3 runs (at most 112 atoms): from 44 s (1 face) to 2.7 min (7 faces) on 16 vCPUs (AMD EPYC), summing to 4.2 min.", "Our DFT code, r²SCAN relaxation in a fixed cell, 5 runs (cell with vacuum): from 25 s (24 atoms, 64 k-points, 4 steps) to 3.2 min (48 atoms, 40 k-points, 4 steps) on 16 vCPUs, summing to 8.6 min.", "Our DFT code, r²SCAN single point, 7 runs: from 46 s (24 atoms, 144 k-points, cell with vacuum) to 6.2 min (48 atoms, 84 k-points, cell with vacuum) on 16 vCPUs (Intel Xeon), summing to 19 min.", "Our DFT code, r²SCAN single point, 2 runs (6 atoms): 2.4 min (2,448 k-points) and 4.7 min (2,592 k-points) on 4 vCPUs (Intel Xeon).", "Together these used 8.9 vCPU-hours.", "These runs were for 5 cuts of its faces together."]}}